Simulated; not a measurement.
{"formula": "NbSb3(PO4)6", "space_group": "R3", "property": "piezoelectric response", "method": {"name": "r²SCAN, from the Berry phases and stresses of strained cells, the Born charges and the vibrations at Γ, at 0 K", "program": "dft", "known_error": "In our tests of r²SCAN on three crystals like wurtzite, d₃₃ was 2 to 20% from the measured one, and a soft crystal's coefficients, or those whose electrons' and atoms' parts largely cancel, can be much further off."}, "notes": ["The coefficients are the independent ones of one domain, in Voigt's notation, with x along a and y in the plane of a and b. e is for a held strain, and d for a free crystal. Both change sign in the inverted crystal.", "The values leave out spin–orbit coupling.", "The remaining notes are on the crystal's structure and ground state.", "The gap in r²SCAN is typically 20 to 30% too narrow, by our tests."], "caution": "Some of these results are doubtful; see the notes after them.", "structure": {"cell": {"a": 8.567, "c": 22.251}, "sites": [["Nb", "3a", 0, 0, -0.0004], ["Sb", "3a", 0, 0, 0.2147], ["Sb", "3a", 0, 0, 0.4988], ["Sb", "3a", 0, 0, 0.7181], ["P", "9b", 0.0528, 0.6769, 0.2777], ["P", "9b", 0.0801, 0.3839, 0.7778], ["O", "9b", 0.0029, 0.1783, 0.7737], ["O", "9b", 0.0306, 0.8177, 0.9551], ["O", "9b", 0.0657, 0.8452, 0.5613], ["O", "9b", 0.0824, 0.8686, 0.2663], ["O", "9b", 0.1583, 0.7005, 0.3369], ["O", "9b", 0.1628, 0.3944, 0.1184], ["O", "9b", 0.1883, 0.4648, 0.7198], ["O", "9b", 0.2131, 0.4462, 0.8322]], "relaxed_in": "r²SCAN", "starting_structure": "a calculated one from the Alexandria database"}, "values": {"largest_longitudinal_e_C_per_m2": 0.37, "largest_longitudinal_d_pC_per_N": 9.8, "largest_shear_d_pC_per_N": 19.5, "size_of_hydrostatic_d_pC_per_N": 1.2, "largest_longitudinal_g_mV_m_per_N": 96.5, "largest_thickness_coupling_k2_percent": null, "largest_shear_thickness_coupling_k2_percent": null, "largest_clamped_film_e31f_C_per_m2": 0.61, "largest_harvesting_figure_GPa": 3.8, "e_C_per_m2": {"e11": -0.15, "e14": 0.01, "e15": -0.14, "e22": 0.33, "e31": 0.09, "e33": 0.04}, "d_pC_per_N": {"d11": -3.5, "d14": 0.3, "d15": -9.1, "d22": 7.9, "d31": 0.8, "d33": -0.4}, "elastic_constants_GPa": {"C11": 99.7, "C12": 41.2, "C13": 48.3, "C33": 87.5, "C44": 45.2, "C14": -14.4, "C15": -6.7}}, "ground_state": {"method": "r²SCAN", "program": "dft", "energy_above_hull_meV_per_atom": 2, "magnetic_order": "none"}, "notes_on_the_results": {"notes": ["The longitudinal e is largest in size along (x, y, z) = (0.92, 0.37, 0.16), at −0.37 C/m². Of that, −0.06 comes from the electrons with the atoms held, and −0.31 from the atoms' shifts, to which the vibration at 78 cm⁻¹ (84% O and 10% P, by kinetic energy) gives −0.24.", "The coupling k² of a plate's longitudinal thickness vibration is too unsure to count as a result, since a strain or a vibration is so soft that a small error in its stiffness would change it by more than a quarter. A shear thickness vibration's k² is too unsure to count as a result, since a small error in the forces would change it by more than a quarter.", "In a film that its substrate holds in the plane, the transverse coefficient e₃₁,f, which is the charge on its faces for a stretch in the plane, is up to 0.61 C/m² in size, with the film's normal along (x, y, z) = (0.15, 0.99, 0.00). With that normal, e₃₁,f is −0.61 C/m² for a stretch along (x, y, z) = (0.99, −0.15, 0.03), against −0.21 for one across that. Of the −0.61, −0.10 comes from the electrons with the atoms held, and −0.51 from the atoms' shifts, to which the vibration at 78 cm⁻¹ (84% O and 10% P, by kinetic energy) gives −0.39. The harvesting figure e₃₁,f²/ε is up to 3.8 GPa, with the normal along (x, y, z) = (0.93, 0.36, 0.06), where the film's relative permittivity is 11.1.", "In size, the largest longitudinal d is 9.8 pC/N, along (x, y, z) = (0.89, 0.36, 0.27). The largest voltage coefficient g of a plate with electrodes on its faces, which is d over the free crystal's permittivity, both along its normal, is 96.5 mV m/N, along (x, y, z) = (0.88, 0.36, 0.31). The largest shear coefficient of any cut is 19.5 pC/N in size, with the field along (x, y, z) = (0.62, 0.79, 0.00), and the shear in a plane that contains the field. The hydrostatic coefficient, which is the polarisation that an equal pressure on all sides gives, is 1.2 pC/N in size. For a field along the polar axis, in whichever sense gives the larger result, the least of the three principal strain coefficients is −0.4 pC/N. That is no further from zero than its error of 0.8 pC/N, so its sign isn't settled.", "Those oversensitive figures came out as follows: the longitudinal k² 1.5% and the shear k² 7.1%."]}, "run_times": {"this_property": ["r²SCAN DFPT Γ-point phonons, permittivity and Born charges with their ground state (34 atoms, 50 k-points, further k-points of its own for the field's response): 5.5 min on 16 vCPUs (Intel Xeon).", "r²SCAN single point with Berry-phase polarisation, 5 runs (34 atoms, 4×4×4 k-mesh): 16 to 37 s each on 16 vCPUs (Intel Xeon), summing to 2.4 min.", "Together these used 2.1 vCPU-hours."]}}